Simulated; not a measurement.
{"formula": "KAlF4", "space_group": "P2_1/m", "property": "infrared spectrum", "method": {"name": "r²SCAN, from the harmonic vibrations at Γ and the Born charges", "program": "dft", "known_error": "In our tests of r²SCAN on 200 measured infrared and Raman lines of 41 crystals, half of the frequencies were within 1.6% and nine in ten within 7%, soft ones worst, but no intensity was compared with a measurement."}, "notes": ["By symmetry, the optical modes are 17Ag + 13Bg, seen in Raman spectra alone; and 18Au + 21Bu, seen in infrared spectra alone.", "Only a few kinds of bond are examined in naming a mode's motion, so it may also stretch others.", "The lines are at their harmonic, transverse frequencies. Stability away from Γ wasn't calculated. Intensities are areas, averaged over directions and for a mole of the formula as it's written. A relative one has the largest as 100, and is null where symmetry forbids the line. Brackets give the direction of the field that is absorbed. Only the main shares of the kinetic energy are given.", "The remaining notes are on the crystal's structure and ground state.", "The gap of a halide in r²SCAN is typically 25 to 35% too narrow, by our tests."], "caution": "Some of these results are doubtful; see the notes after them.", "values": {"infrared_active_lines": 39, "strongest_line_cm-1": 324, "its_intensity_km_per_mol": 330, "total_intensity_km_per_mol": 1697, "highest_polar_longitudinal_frequency_cm-1": 787, "lines": [{"frequency_cm-1": 43, "symmetry": "Ag", "relative_intensity": null, "raman_active": true, "kinetic_energy": "F 58%, K 42%"}, {"frequency_cm-1": 59, "symmetry": "Ag", "relative_intensity": null, "raman_active": true, "kinetic_energy": "F 70%, K 30%"}, {"frequency_cm-1": 65, "symmetry": "Bg", "relative_intensity": null, "raman_active": true, "kinetic_energy": "F 82%, K 18%"}, {"frequency_cm-1": 86, "symmetry": "Ag", "relative_intensity": null, "raman_active": true, "kinetic_energy": "F 73%, K 27%"}, {"frequency_cm-1": 94, "symmetry": "Bu (⊥ b)", "relative_intensity": 0, "raman_active": false, "kinetic_energy": "K 81%"}, {"frequency_cm-1": 112, "symmetry": "Ag", "relative_intensity": null, "raman_active": true, "kinetic_energy": "K 51%, F 49%"}, {"frequency_cm-1": 117, "symmetry": "Ag", "relative_intensity": null, "raman_active": true, "kinetic_energy": "K 60%, F 40%"}, {"frequency_cm-1": 118, "symmetry": "Au (∥ b)", "relative_intensity": 0, "raman_active": false, "kinetic_energy": "K 54%, F 36%"}, {"frequency_cm-1": 133, "symmetry": "Bu (⊥ b)", "relative_intensity": 4, "raman_active": false, "kinetic_energy": "K 60%, F 29%"}, {"frequency_cm-1": 140, "symmetry": "Au (∥ b)", "relative_intensity": 0, "raman_active": false, "kinetic_energy": "F 73%, Al 27%"}, {"frequency_cm-1": 140, "symmetry": "Bu (⊥ b)", "relative_intensity": 9, "raman_active": false, "kinetic_energy": "K 58%, F 33%"}, {"frequency_cm-1": 143, "symmetry": "Au (∥ b)", "relative_intensity": 3, "raman_active": false, "kinetic_energy": "F 48%, K 41%"}, {"frequency_cm-1": 145, "symmetry": "Bu (⊥ b)", "relative_intensity": 13, "raman_active": false, "kinetic_energy": "K 70%, F 25%"}, {"frequency_cm-1": 151, "symmetry": "Au (∥ b)", "relative_intensity": 1, "raman_active": false, "kinetic_energy": "F 67%, Al 18%"}, {"frequency_cm-1": 152, "symmetry": "Ag", "relative_intensity": null, "raman_active": true, "kinetic_energy": "K 58%, F 42%"}, {"frequency_cm-1": 162, "symmetry": "Bg", "relative_intensity": null, "raman_active": true, "kinetic_energy": "K 77%, F 23%"}, {"frequency_cm-1": 172, "symmetry": "Ag", "relative_intensity": null, "raman_active": true, "kinetic_energy": "F 54%, K 46%"}, {"frequency_cm-1": 172, "symmetry": "Au (∥ b)", "relative_intensity": 0, "raman_active": false, "kinetic_energy": "F 45%, K 34%, Al 21%"}, {"frequency_cm-1": 175, "symmetry": "Bu (⊥ b)", "relative_intensity": 0, "raman_active": false, "kinetic_energy": "K 48%, F 46%"}, {"frequency_cm-1": 186, "symmetry": "Ag", "relative_intensity": null, "raman_active": true, "kinetic_energy": "K 75%, F 25%"}, {"frequency_cm-1": 195, "symmetry": "Bg", "relative_intensity": null, "raman_active": true, "kinetic_energy": "K 99%"}, {"frequency_cm-1": 219, "symmetry": "Bu (⊥ b)", "relative_intensity": 0, "raman_active": false, "kinetic_energy": "F 93%"}, {"frequency_cm-1": 224, "symmetry": "Bu (⊥ b)", "relative_intensity": 3, "raman_active": false, "kinetic_energy": "F 92%"}, {"frequency_cm-1": 226, "symmetry": "Bu (⊥ b)", "relative_intensity": 2, "raman_active": false, "kinetic_energy": "F 93%"}, {"frequency_cm-1": 234, "symmetry": "Au (∥ b)", "relative_intensity": 4, "raman_active": false, "kinetic_energy": "F 78%, K 18%"}, {"frequency_cm-1": 240, "symmetry": "Bg", "relative_intensity": null, "raman_active": true, "kinetic_energy": "F 100%"}, {"frequency_cm-1": 244, "symmetry": "Ag", "relative_intensity": null, "raman_active": true, "kinetic_energy": "F 100%"}, {"frequency_cm-1": 248, "symmetry": "Bu (⊥ b)", "relative_intensity": 0, "raman_active": false, "kinetic_energy": "F 96%"}, {"frequency_cm-1": 249, "symmetry": "Bg", "relative_intensity": null, "raman_active": true, "kinetic_energy": "F 100%"}, {"frequency_cm-1": 252, "symmetry": "Au (∥ b)", "relative_intensity": 3, "raman_active": false, "kinetic_energy": "F 89%"}, {"frequency_cm-1": 256, "symmetry": "Bg", "relative_intensity": null, "raman_active": true, "kinetic_energy": "F 99%"}, {"frequency_cm-1": 258, "symmetry": "Ag", "relative_intensity": null, "raman_active": true, "kinetic_energy": "F 92%"}, {"frequency_cm-1": 259, "symmetry": "Bg", "relative_intensity": null, "raman_active": true, "kinetic_energy": "F 95%"}, {"frequency_cm-1": 265, "symmetry": "Bu (⊥ b)", "relative_intensity": 0, "raman_active": false, "kinetic_energy": "F 91%"}, {"frequency_cm-1": 277, "symmetry": "Bu (⊥ b)", "relative_intensity": 2, "raman_active": false, "kinetic_energy": "F 86%"}, {"frequency_cm-1": 281, "symmetry": "Au (∥ b)", "relative_intensity": 0, "raman_active": false, "kinetic_energy": "F 59%, Al 37%"}, {"frequency_cm-1": 292, "symmetry": "Bu (⊥ b)", "relative_intensity": 0, "raman_active": false, "kinetic_energy": "F 92%"}, {"frequency_cm-1": 300, "symmetry": "Au (∥ b)", "relative_intensity": 0, "raman_active": false, "kinetic_energy": "Al 56%, F 44%"}, {"frequency_cm-1": 310, "symmetry": "Au (∥ b)", "relative_intensity": 0, "raman_active": false, "kinetic_energy": "Al 53%, F 47%"}, {"frequency_cm-1": 324, "symmetry": "Bu (⊥ b)", "relative_intensity": 100, "raman_active": false, "kinetic_energy": "Al 54%, F 46%"}, {"frequency_cm-1": 329, "symmetry": "Au (∥ b)", "relative_intensity": 97, "raman_active": false, "kinetic_energy": "Al 51%, F 49%"}, {"frequency_cm-1": 343, "symmetry": "Ag", "relative_intensity": null, "raman_active": true, "kinetic_energy": "F 100%"}, {"frequency_cm-1": 349, "symmetry": "Bg", "relative_intensity": null, "raman_active": true, "kinetic_energy": "F 100%"}, {"frequency_cm-1": 354, "symmetry": "Ag", "relative_intensity": null, "raman_active": true, "kinetic_energy": "F 100%"}, {"frequency_cm-1": 357, "symmetry": "Au (∥ b)", "relative_intensity": 5, "raman_active": false, "kinetic_energy": "F 77%, Al 22%"}, {"frequency_cm-1": 362, "symmetry": "Ag", "relative_intensity": null, "raman_active": true, "kinetic_energy": "F 100%"}, {"frequency_cm-1": 364, "symmetry": "Ag", "relative_intensity": null, "raman_active": true, "kinetic_energy": "F 100%"}, {"frequency_cm-1": 368, "symmetry": "Bu (⊥ b)", "relative_intensity": 1, "raman_active": false, "kinetic_energy": "F 79%, Al 19%"}, {"frequency_cm-1": 409, "symmetry": "Bu (⊥ b)", "relative_intensity": 4, "raman_active": false, "kinetic_energy": "F 83%"}, {"frequency_cm-1": 427, "symmetry": "Bg", "relative_intensity": null, "raman_active": true, "kinetic_energy": "F 100%", "motion": "stretches Al–F"}, {"frequency_cm-1": 435, "symmetry": "Bg", "relative_intensity": null, "raman_active": true, "kinetic_energy": "F 100%", "motion": "stretches Al–F"}, {"frequency_cm-1": 439, "symmetry": "Ag", "relative_intensity": null, "raman_active": true, "kinetic_energy": "F 100%", "motion": "stretches Al–F"}, {"frequency_cm-1": 445, "symmetry": "Bg", "relative_intensity": null, "raman_active": true, "kinetic_energy": "F 100%", "motion": "stretches Al–F"}, {"frequency_cm-1": 514, "symmetry": "Au (∥ b)", "relative_intensity": 0, "raman_active": false, "kinetic_energy": "Al 93%", "motion": "stretches Al–F"}, {"frequency_cm-1": 527, "symmetry": "Bu (⊥ b)", "relative_intensity": 0, "raman_active": false, "kinetic_energy": "Al 92%", "motion": "stretches Al–F"}, {"frequency_cm-1": 528, "symmetry": "Ag", "relative_intensity": null, "raman_active": true, "kinetic_energy": "F 100%", "motion": "stretches Al–F"}, {"frequency_cm-1": 554, "symmetry": "Au (∥ b)", "relative_intensity": 0, "raman_active": false, "kinetic_energy": "F 84%, Al 16%", "motion": "stretches Al–F"}, {"frequency_cm-1": 556, "symmetry": "Au (∥ b)", "relative_intensity": 19, "raman_active": false, "kinetic_energy": "F 83%, Al 17%", "motion": "stretches Al–F"}, {"frequency_cm-1": 561, "symmetry": "Bu (⊥ b)", "relative_intensity": 58, "raman_active": false, "kinetic_energy": "F 77%, Al 23%", "motion": "stretches Al–F"}, {"frequency_cm-1": 561, "symmetry": "Bu (⊥ b)", "relative_intensity": 8, "raman_active": false, "kinetic_energy": "Al 78%, F 22%", "motion": "stretches Al–F"}, {"frequency_cm-1": 571, "symmetry": "Bu (⊥ b)", "relative_intensity": 4, "raman_active": false, "kinetic_energy": "Al 86%", "motion": "stretches Al–F"}, {"frequency_cm-1": 572, "symmetry": "Au (∥ b)", "relative_intensity": 45, "raman_active": false, "kinetic_energy": "F 82%, Al 18%", "motion": "stretches Al–F"}, {"frequency_cm-1": 593, "symmetry": "Bg", "relative_intensity": null, "raman_active": true, "kinetic_energy": "F 100%", "motion": "stretches Al–F"}, {"frequency_cm-1": 594, "symmetry": "Ag", "relative_intensity": null, "raman_active": true, "kinetic_energy": "F 100%", "motion": "stretches Al–F"}, {"frequency_cm-1": 633, "symmetry": "Bg", "relative_intensity": null, "raman_active": true, "kinetic_energy": "F 100%", "motion": "stretches Al–F"}, {"frequency_cm-1": 673, "symmetry": "Au (∥ b)", "relative_intensity": 1, "raman_active": false, "kinetic_energy": "Al 60%, F 40%", "motion": "stretches Al–F"}, {"frequency_cm-1": 684, "symmetry": "Au (∥ b)", "relative_intensity": 1, "raman_active": false, "kinetic_energy": "Al 60%, F 40%", "motion": "stretches Al–F"}, {"frequency_cm-1": 686, "symmetry": "Bu (⊥ b)", "relative_intensity": 64, "raman_active": false, "kinetic_energy": "Al 62%, F 38%", "motion": "stretches Al–F"}, {"frequency_cm-1": 697, "symmetry": "Bu (⊥ b)", "relative_intensity": 58, "raman_active": false, "kinetic_energy": "Al 62%, F 38%", "motion": "stretches Al–F"}]}, "structure": {"cell": {"a": 6.411, "b": 7.239, "c": 7.344, "beta": 106.63}, "sites": [["K", "2e", 0.4458, 0.25, 0.3619], ["K", "2e", 0.4629, 0.25, 0.8643], ["Al", "2a", 0, 0, 0], ["Al", "2c", 0, 0, 0.5], ["F", "2e", 0.9471, 0.25, 0.9624], ["F", "2e", 0.9549, 0.25, 0.5138], ["F", "4f", 0.0052, 0.0266, 0.2513], ["F", "4f", 0.2841, 0.0333, 0.5768], ["F", "4f", 0.2822, 0.039, 0.064]], "relaxed_in": "r²SCAN", "starting_structure": "a measured one from the Crystallography Open Database"}, "ground_state": {"method": "r²SCAN", "program": "dft", "energy_above_hull_meV_per_atom": 0, "magnetic_order": "none"}, "notes_on_the_results": {"notes": ["The second strongest line, at 329 cm⁻¹, is 97% as strong as the strongest, so a small error could make them change places.", "The Born charges, as means over directions and each element's atoms, are 1.17 for K, 2.88 for Al and −1.01 for F. A line's dipole needn't follow from the mean Born charges, since their principal values run from −1.63 to −0.68 for F."]}, "run_times": {"this_property": ["r²SCAN DFPT Γ-point phonons, permittivity and Born charges with their ground state (24 atoms, 30 k-points, further k-points of its own for the field's response): 58 s on 16 vCPUs (Intel Xeon)."]}}